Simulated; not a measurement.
{"formula": "Li4V2F9", "space_group": "P-3c1", "property": "Bader charges", "method": {"name": "r²SCAN+U (U = 1 eV on V), with Bader's analysis of the density", "program": "our DFT code", "known_error": "In our tests on over 100 crystals, our DFT code's and VASP's mean charges of an element differed by 0.01 e in the median, and by about 0.3 e at most, in perchlorates, where our DFT code's match a calculation with all the electrons."}, "notes": ["A Bader charge is not an oxidation state: in a salt it's usually smaller, and in an alloy it also counts how the atoms share the space.", "Our own script averages the atoms' charges, and gives any maximum of the density on a bond between two like atoms of a non-metal or metalloid to those atoms.", "The remaining notes are on the crystal's structure and ground state.", "In our tests on five chlorides and bromides, the gap in r²SCAN with a U was up to 1.5 eV too narrow. We have tested no fluoride, whose gap may be several eV too narrow.", "r²SCAN+U can choose the wrong magnetic order, or give one to a crystal that really has none."], "caution": "The crystal's structure or ground state is in some doubt; see the notes after the results.", "structure": {"cell": {"a": 5.043, "c": 13.665}, "sites": [["Li", "4d", "1/3", "2/3", 0.0175], ["Li", "4d", "1/3", "2/3", 0.3238], ["V", "4c", 0, 0, 0.1524], ["F", "6f", 0.3135, 0, 0.25], ["F", "12g", 0.0229, 0.3526, 0.9158]], "relaxed_in": "r²SCAN+U (U = 1 eV on V)", "starting_structure": "a calculated one from the Materials Project"}, "values": {"mean_charges_e": {"Li": 0.92, "V": 1.86, "F": -0.82}, "mean_basin_volumes_Å3": {"Li": 2.9, "V": 8.7, "F": 13.5}}, "ground_state": {"method": "r²SCAN+U", "program": "our DFT code", "energy_above_hull_meV_per_atom": 34, "magnetic_order": "ferromagnetic", "kind_of_order_is_decided_in_this_method": false}, "notes_on_the_results": {"notes": ["The remaining notes are on the crystal's structure and ground state.", "The magnetic order is undecided, since the lowest states are too close to rank with confidence.", "The gap depends on the order: in r²SCAN+U and on the same k-points, another state, with opposed spins and no net moment, has a gap that is 0.08 eV wider."]}, "run_times": {"this_property": ["Our DFT code, r²SCAN+U single point with Bader charges (30 atoms, 144 k-points, spin-polarised): 27 s on 16 vCPUs (Intel Xeon)."]}}